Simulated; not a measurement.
{"formula": "MgMo3S4", "space_group": "P-1", "property": "point defect", "of": {"defect": "As on S's site", "site": ["S", "2i", 0.2894, 0.3616, 0.636]}, "method": {"name": "HSE06 supercell at one k-point, with the atoms held where r²SCAN left them after a search in PBEsol, and corrected for its size", "program": "VASP 6.6.1, with our DFT code for the band gap and the permittivities, and pydefect 0.10.1 for the correction"}, "notes": ["Only the nearest neighbours are listed, so longer bonds may be left out.", "The remaining notes are on the crystal's structure and ground state.", "The gap in r²SCAN is typically 20 to 30% too narrow, by our tests."], "caution": "Some of these results are doubtful; see the notes after them.", "structure": {"cell": {"a": 6.691, "b": 6.627, "c": 6.571, "alpha": 98.09, "beta": 90.94, "gamma": 100.07}, "sites": [["Mg", "2i", 0.1026, 0.291, -0.0169], ["Mo", "2i", 0.2359, 0.0313, 0.4164], ["Mo", "2i", 0.3962, 0.7282, 0.5411], ["Mo", "2i", 0.4562, 0.0957, 0.7694], ["S", "2i", 0.1128, 0.8767, 0.7312], ["S", "2i", 0.2101, 0.673, 0.2027], ["S", "2i", 0.2894, 0.3616, 0.636], ["S", "2i", 0.402, 0.2061, 0.1441]], "relaxed_in": "r²SCAN", "starting_structure": "a calculated one from the Materials Project"}, "values": {"host_band_gap_eV": 1.89, "stable_charges": [0, -1], "transition_levels": [{"charges": "0/-1", "above_valence_band_eV": null, "below_conduction_band_eV": null}]}, "ground_state": {"method": "r²SCAN", "program": "our DFT code", "energy_above_hull_meV_per_atom": 0, "magnetic_order": "none"}, "notes_on_the_results": {"notes": ["Charges from +1 to −1 were calculated, in a supercell of 48 atoms whose images lie 9.5 Å apart. There, at one mean-value k-point, away from Γ, VASP relaxed ten defect structures with PBEsol, and then, with r²SCAN, the best at each charge that the defect held. A relaxation stops, often at its first step in the second functional, once it is predicted to gain under 4 meV more in the first or 8 meV in the second, and that gain is counted. One that runs out of steps may have up to 50 meV left. The size correction (after Kumagai and Oba) uses a static permittivity of 15 to 26 by axis. Of three sites it is on the one that is lowest at a charge of −1, by 0.07 and 0.29 eV in PBEsol. Its other charges were started only there, and on another site its levels may differ. Of the four sites that S has, only three were calculated.", "VASP then ran HSE06 on two of the defect's structures and on the perfect cell, with the atoms held. Those are the states that were stable in r²SCAN or might become so, and the hybrid hasn't tested any other charge. The valence-band top is the perfect cell's highest level, moved by r²SCAN's step from its k-point to the true top, and the gap of 1.9 eV is HSE06's by our DFT code.", "A carrier is widely spread in the hybrid. In so small a cell its exchange with itself and the size correction then make its level too deep, so that isn't settled. In our tests such acceptors came out 0.15 to 0.35 eV deeper than measured.", "As the Fermi level rises through the gap, the defect's charge goes from 0 to −1. (0/−1) isn't settled, and came out 0.47 eV above the valence-band top and 1.42 eV below the conduction-band bottom. No positive state was found to be stable in the gap.", "Counting from the valence-band top, the study from r²SCAN's energies, in the same gap, has (0/−1) not settled.", "At a charge of −1, it has 4 Mo at 2.51 to 2.67 Å and 1 Mg at 2.66 Å, where S had 4 Mo at 2.41 to 2.58 Å and 1 Mg at 2.68 Å. At a charge of 0, with one unpaired electron and 42% of the atoms' spin on two Mo and one As, it has 4 Mo at 2.48 to 2.67 Å and 1 Mg at 2.70 Å, where S had 4 Mo at 2.41 to 2.58 Å and 1 Mg at 2.68 Å.", "At a charge of 0 a carrier has a wide orbital, which in so small a cell gains up to 0.15 eV too much by exchange with itself, so it may be bound that much less. At a charge of 0 the structure wasn't relaxed in the hybrid, and may spread the hole too far in so polar a crystal, so its level may be deeper.", "The remaining notes are on the crystal's structure and ground state.", "The crystal's relaxation moved far from the starting structure."], "on_the_method": {"known_error": "Only two deep acceptors' levels were checked, which were 0.06 and 0.13 eV deeper than measured."}}, "run_times": {"this_property": ["Our DFT code, r²SCAN single point (16 atoms, 36 k-points): 9 s on 4 vCPUs (AMD EPYC).", "Our DFT code, HSE06 single point with band energies (16 atoms, 60 k-points, bands at 10 k-points): 6.1 min on 16 vCPUs (Intel Xeon).", "Our DFT code, r²SCAN single point with band energies (16 atoms, 80 k-points, bands at 4 k-points): 5 s on 16 vCPUs (AMD EPYC).", "Our DFT code, r²SCAN DFPT Γ-point phonons, permittivity and Born charges with their ground state (16 atoms, 90 k-points, further k-points of its own for the field's response): 74 s on 16 vCPUs (AMD EPYC).", "pydefect, finite-size charge corrections, 11 runs: 2 to 3 s each on 4 vCPUs (AMD EPYC), summing to 29 s.", "Its runs, timed or not, include those on the perfect crystal, and the semilocal search for the defect's structures."]}}